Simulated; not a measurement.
{"material": "amorphous In₅₉Si₂₉Sn₁₂ oxide", "family": "amorphous oxide semiconductors", "design": {"base": "In", "second": "Sn", "second_percent": 12, "third": "Si", "third_percent": 29, "fourth": null, "fourth_percent": 0}, "nominal_atomic_percent": {"In": 21.81, "O": 63.03, "Si": 10.72, "Sn": 4.44}, "method": "One cell of this glass, which learned potentials quenched from the melt and DFT then relaxed. One cell's values scatter about the glass's. Springs kept the hot anions from pairing. So fast a quench leaves more disorder than a real glass has, and the composition may really crystallise or unmix. VASP then calculated the cells in r²SCAN+rVV10 at one k-point, without spin. A cell counts as relaxed if no force is over 0.15 eV/Å. A learned potential proposes how the ions follow a strain or a field, and directions in which it slides are pinned. That can leave one cell's modulus a fifth too high. The moduli are Voigt's averages, an upper bound. Neighbours are counted within 1.32 times the cation's usual distance to its three nearest anions, and their means are over the cations. The mean bond length averages each kind of bond's median. The formation energy is from the elements' crystals and molecules, whose runs had their own cutoff and k-meshes, with no correction. The electrons' responses are plain r²SCAN's. ε∞ is from our DFT code, by perturbation theory on a 3×3×3 mesh, with the cells as VASP had relaxed them. The ions' part of κ is VASP's, with Born charges from a finite field at one k-point. The spectrum is VASP's, of independent electrons on a 3×3×3 mesh, with the empty bands raised by HSE06's shift. Tauc's line is fitted where α is 30,000 to 200,000 per cm, and no gap is given where it ends well below the cells' lowest transitions. The index is at 633 nm, from our DFT code's ε∞, with that spectrum's dispersion.", "check_against_measurements": {"summary": "Against measurements on dense films and bulk glasses of oxides and oxynitrides, this method's mean error, and its root-mean-square error in a change, were: density 1% low and 5% (45 cases); Young's modulus 18% low and 21% (29 cases); index 1% high and 3% (34 cases); dielectric constant κ 3% low and 37% (76 cases); Tauc gap 13% low and 23% (31 cases, and 1 with no value). Over amorphous materials of all sorts, they were 1% high and 2% for 50 bond lengths, and 1% high and 13% for 53 coordination numbers. No formation energy or thermal conductivity was compared. Those cases had ε∞ from VASP's finite field at one k-point, so the index and κ with our DFT code's ε∞ haven't been compared with measurements.", "properties": {"density": {"bar": "met", "least_change_taken_as_resolved": "12%"}, "Young's modulus": {"bar": "missed, with an error in a change of 21% (23% among films), against a bar of 11% and 64% for predicting no change", "least_change_taken_as_resolved": "26%"}, "refractive index": {"bar": "missed, with an error in a change of 4.1% among films, against a bar of 3.5% and 19% for predicting no change", "least_change_taken_as_resolved": "7%"}, "dielectric constant κ": {"bar": "missed, with an error in a change of 37% (45% among films), against a bar of 15% and 90% for predicting no change", "least_change_taken_as_resolved": "57%"}, "mean bond length": {"bar": "missed, with an error in a change of 2.7% among films, against a bar of 2% and 22% for predicting no change", "least_change_taken_as_resolved": "4%"}, "mean coordination number": {"bar": "missed, with an error in a change of 13% (15% among films), against a bar of 10% and 69% for predicting no change", "least_change_taken_as_resolved": "17%"}}}, "atoms_in_the_cell": {"In": 22, "O": 63, "Si": 11, "Sn": 4}, "density_g_per_cm3": 5.488, "youngs_modulus_gpa": 97.189, "mean_coordination": 5.189, "mean_bond_length_angstrom": 2.017, "formation_energy_ev_per_atom": -2.162, "static_dielectric_constant": 11.15, "refractive_index": 1.924, "bulk_modulus_gpa": 86.835, "shear_modulus_gpa": 36.997, "electronic_dielectric_constant": 3.581, "hse06_gap_between_levels_at_gamma_ev": 3.032, "failures": [], "structure_from_the_learned_potential": {"cubic_cell_side_angstrom": 10.939, "positions_angstrom": {"In": [[7.818, 0.234, 1.92], [0.396, 0.704, 9.644], [10.567, 7.92, 5.645], [4.585, 7.329, 10.409], [1.895, 8.38, 9.267], [4.511, 1.752, 2.385], [9.584, 4.887, 2.305], [6.965, 7.183, 5.249], [8.809, 1.182, 7.568], [8.316, 2.89, 10.5], [9.215, 3.49, 5.203], [3.734, 6.073, 7.02], [10.365, 8.12, 0.833], [5.128, 9.296, 2.279], [1.388, 10.223, 6.671], [9.785, 8.732, 8.625], [2.814, 2.803, 5.823], [1.888, 6.978, 3.099], [1.951, 3.554, 2.893], [7.768, 6.34, 10.347], [4.702, 5.793, 2.294], [6.605, 10.728, 4.982]], "O": [[3.017, 5.239, 3.386], [5.517, 7.402, 1.297], [1.015, 8.645, 2.19], [9.709, 1.981, 9.316], [6.87, 0.961, 6.681], [0.088, 3.128, 2.092], [4.376, 2.344, 7.234], [0.416, 9.618, 10.584], [10.475, 5.045, 6.752], [8.621, 5.326, 8.753], [2.005, 10.458, 8.75], [0.646, 5.767, 1.751], [1.498, 4.309, 10.585], [6.869, 8.546, 3.365], [4.785, 7.432, 5.822], [10.742, 9.982, 5.261], [6.297, 5.708, 3.79], [3.043, 6.185, 0.744], [6.227, 7.838, 9.143], [3.196, 8.936, 10.85], [2.478, 8.845, 5.564], [3.577, 10.748, 2.017], [3.089, 2.842, 1.133], [3.976, 3.823, 9.766], [0.647, 8.363, 7.547], [3.75, 7.903, 3.42], [5.326, 4.84, 7.706], [8.044, 3.636, 3.446], [4.797, 9.854, 4.577], [10.903, 0.769, 3.295], [6.529, 3.133, 9.093], [1.062, 6.587, 5.012], [2.197, 1.983, 9.579], [7.134, 10.788, 9.17], [8.272, 3.163, 7.001], [8.817, 6.913, 1.918], [0.969, 0.876, 0.904], [5.911, 3.327, 5.035], [5.517, 3.719, 2.436], [9.202, 7.357, 7.163], [8.911, 8.044, 10.282], [6.296, 10.087, 0.654], [8.972, 7.787, 4.36], [3.343, 7.002, 8.762], [3.191, 2.227, 3.888], [4.698, 0.703, 9.996], [10.228, 5.04, 4.288], [9.326, 1.444, 1.191], [9.932, 1.521, 5.665], [2.119, 1.165, 6.834], [10.185, 10.642, 8.012], [7.885, 5.506, 6.086], [7.134, 9.075, 6.328], [2.23, 4.827, 6.445], [0.744, 6.919, 10.401], [4.433, 10.158, 7.519], [8.546, 4.65, 0.529], [5.862, 5.447, 10.351], [9.024, 9.403, 2.019], [8.494, 0.058, 4.065], [0.998, 3.501, 4.898], [6.11, 0.592, 3.043], [6.887, 1.557, 0.334]], "Si": [[10.77, 1.545, 1.879], [8.392, 8.18, 2.895], [6.483, 4.072, 3.719], [9.001, 5.709, 7.265], [6.19, 0.325, 10.457], [5.421, 4.322, 9.282], [10.001, 0.319, 4.571], [1.518, 5.784, 0.328], [0.682, 5.02, 5.502], [2.701, 3.204, 10.533], [3.917, 8.572, 4.95]], "Sn": [[6.156, 9.431, 8.013], [2.004, 10.019, 1.083], [6.275, 2.956, 6.953], [3.538, 0.835, 8.356]]}}, "structure_relaxed_by_dft": {"cubic_cell_side_angstrom": 10.932, "positions_angstrom": {"In": [[7.818, 0.233, 1.918], [0.392, 0.706, 9.639], [10.557, 7.902, 5.646], [4.592, 7.323, 10.4], [1.905, 8.382, 9.259], [4.517, 1.758, 2.375], [9.576, 4.885, 2.309], [6.96, 7.181, 5.253], [8.804, 1.176, 7.561], [8.305, 2.894, 10.481], [9.217, 3.49, 5.205], [3.726, 6.071, 7.008], [10.367, 8.111, 0.839], [5.125, 9.278, 2.267], [1.372, 10.214, 6.665], [9.778, 8.72, 8.63], [2.82, 2.789, 5.821], [1.878, 6.975, 3.108], [1.942, 3.546, 2.899], [7.759, 6.337, 10.365], [4.699, 5.792, 2.296], [6.597, 10.732, 4.967]], "O": [[3.009, 5.234, 3.38], [5.54, 7.39, 1.291], [1.02, 8.649, 2.197], [9.704, 1.979, 9.305], [6.86, 0.951, 6.68], [0.079, 3.139, 2.083], [4.374, 2.324, 7.23], [0.41, 9.621, 10.582], [10.468, 5.053, 6.763], [8.616, 5.317, 8.775], [2.007, 10.447, 8.749], [0.637, 5.788, 1.74], [1.495, 4.31, 10.574], [6.865, 8.557, 3.366], [4.776, 7.435, 5.816], [10.735, 9.967, 5.243], [6.287, 5.709, 3.804], [3.05, 6.172, 0.736], [6.228, 7.84, 9.124], [3.195, 8.92, 10.865], [2.459, 8.851, 5.532], [3.589, 10.748, 2.009], [3.086, 2.842, 1.136], [3.969, 3.818, 9.75], [0.647, 8.344, 7.543], [3.748, 7.892, 3.408], [5.313, 4.829, 7.688], [8.04, 3.63, 3.45], [4.795, 9.85, 4.557], [10.894, 0.776, 3.286], [6.523, 3.124, 9.08], [1.078, 6.578, 5.025], [2.195, 1.975, 9.577], [7.138, 10.788, 9.157], [8.264, 3.154, 6.996], [8.816, 6.905, 1.923], [0.982, 0.887, 0.907], [5.894, 3.317, 5.031], [5.517, 3.725, 2.427], [9.176, 7.358, 7.168], [8.91, 8.03, 10.29], [6.307, 10.077, 0.654], [8.966, 7.772, 4.36], [3.352, 7.007, 8.751], [3.196, 2.218, 3.883], [4.695, 0.689, 9.982], [10.227, 5.05, 4.293], [9.325, 1.435, 1.168], [9.924, 1.515, 5.667], [2.106, 1.161, 6.827], [10.177, 10.628, 8.004], [7.874, 5.497, 6.099], [7.126, 9.076, 6.31], [2.224, 4.816, 6.452], [0.756, 6.926, 10.383], [4.413, 10.134, 7.516], [8.529, 4.643, 0.542], [5.854, 5.446, 10.338], [9.031, 9.398, 2.017], [8.488, 0.055, 4.059], [0.993, 3.491, 4.902], [6.115, 0.619, 3.039], [6.875, 1.565, 0.336]], "Si": [[10.763, 1.551, 1.869], [8.386, 8.178, 2.894], [6.477, 4.071, 3.719], [8.991, 5.705, 7.281], [6.192, 0.324, 10.449], [5.414, 4.318, 9.269], [9.997, 0.317, 4.564], [1.52, 5.785, 0.321], [0.692, 5.013, 5.518], [2.698, 3.201, 10.526], [3.908, 8.572, 4.937]], "Sn": [[6.153, 9.435, 7.997], [2.005, 10.024, 1.09], [6.269, 2.946, 6.945], [3.53, 0.829, 8.349]]}}, "run_times": ["r²SCAN response to a field in our DFT code, 4 runs (100 to 103 atoms): 27 to 30 s each on one H100."]}